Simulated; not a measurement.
{"formula": "Cs3La2YTe6", "space_group": "C2/m", "property": "orbital make-up of the electronic states", "method": {"name": "r²SCAN+rVV10, with Löwdin's projections of the states", "program": "our DFT code", "known_error": "In our tests on 61 crystals, our DFT code and VASP agreed within 0.05 eV on a centre and 1 point on a share nine times in ten, but another choice of orbitals often changes a share by 10 to 60% of itself, and typically moves a centre by 0.1 eV, or by 0.3 for an early metal's d and 0.7 for a metal's p."}, "notes": ["Our DFT code projects the states on free atoms' orbitals, made orthogonal by Löwdin's method, and our own script averages over energy, so counts and shares are approximate.", "A shell's centre is the mean energy of the middle 80% of its filled states, over all its element's atoms, and its marks are the means around their 10% and 90% points. Its count includes its share of the bonds, so a formally empty shell has one too.", "Energies are from the valence-band top, and states are counted down to −12 eV, or −17 for Cs 5p, La 5d, Y 4d, Te 5s and Te 5p. A shell may have gaps between its marks, so its centre is a mean and needn't be a level. Weight in a distant band can pull a mark far out, and the centre too.", "The shares of the highest filled and the lowest empty state are means over any states that are degenerate with them. Those within 0.3 eV can differ, since a flatter band nearby can outweigh that state.", "The rest of the states lies in shells that aren't named, such as most elements' outer s, or in no orbital, as between the atoms. Most metals' empty p shells aren't projected on, so their neighbours' counts and shares take in part of that weight.", "The empty d shell of Cs isn't projected on, so the other atoms' shares take in part of that weight.", "The d shells of La and Y are wide enough to take in part of the neighbours' states, so their weight in the filled states can be too high.", "The f shell of La is empty in the free atom, so its count is mixed in from other states, and its weight in the filled states depends much on the projection.", "These states are calculated without spin–orbit coupling, which would split Cs 5p and Te 5p.", "The remaining notes are on the crystal's structure and ground state.", "The gap in r²SCAN+rVV10 is typically 20 to 30% too narrow, by our tests.", "With spin–orbit coupling a gap in r²SCAN+rVV10 is usually too narrow, so it needn't be nearer the real one than the gap without."], "values": {"filled_shells": {"Cs 5p": {"electrons_per_atom": 6.0, "centre_eV": -8.38, "lower_mark_eV": -8.8, "upper_mark_eV": -8.2}, "La 5d": {"electrons_per_atom": 1.8, "centre_eV": null, "lower_mark_eV": null, "upper_mark_eV": -0.9}, "La 4f": {"electrons_per_atom": 0.2, "centre_eV": -0.73, "lower_mark_eV": -2.8, "upper_mark_eV": -0.3}, "Y 4d": {"electrons_per_atom": 1.8, "centre_eV": null, "lower_mark_eV": null, "upper_mark_eV": -1.0}, "Te 5s": {"electrons_per_atom": 1.7, "centre_eV": -9.82, "lower_mark_eV": -10.1, "upper_mark_eV": -9.0}, "Te 5p": {"electrons_per_atom": 4.8, "centre_eV": -1.29, "lower_mark_eV": -2.3, "upper_mark_eV": -0.5}}, "shares_within_0.3_eV_of_the_valence_band_top_percent": {"Te 5p": 89, "La 4f": 5, "La 5d": 2, "Y 4d": 1, "the rest": 3}, "shares_within_0.3_eV_of_the_conduction_band_bottom_percent": {"La 5d": 50, "Y 4d": 20, "Te 5p": 6, "La 4f": 2, "the rest": 21}, "shares_of_the_highest_filled_state_percent": {"Te 5p": 92, "La 4f": 6, "the rest": 1}, "shares_of_the_lowest_empty_state_percent": {"La 5d": 50, "Y 4d": 21, "Te 5p": 5, "the rest": 24}}, "structure": {"cell": {"a": 8.061, "b": 13.962, "c": 9.256, "beta": 106.89}, "sites": [["Cs", "2a", 0, 0, 0], ["Cs", "4g", 0, 0.3296, 0], ["La", "4h", 0, 0.1663, 0.5], ["Y", "2d", 0, 0.5, 0.5], ["Te", "4i", 0.2437, 0, 0.6974], ["Te", "8j", 0.2263, 0.3388, 0.6956]], "relaxed_in": "r²SCAN+rVV10", "starting_structure": "a calculated one from the Alexandria database"}, "ground_state": {"method": "r²SCAN+rVV10", "program": "our DFT code", "energy_above_hull_meV_per_atom": 5, "magnetic_order": "none"}, "notes_on_the_results": {"notes": ["Part of La 5d lies far down, among the s bands, which pull its lower mark down to −8.4 eV, and can pull its centre too, which comes out at −2.06 eV, so neither is given as a value.", "Part of Y 4d lies far down, among the s bands, which pull its lower mark down to −8.1 eV, and can pull its centre too, which comes out at −1.97 eV, so neither is given as a value.", "The highest energy at which Cs 5p holds most of the states is −8.03 eV, and the next band begins 5.25 eV above that."]}, "run_times": {"this_property": ["Our DFT code, r²SCAN+rVV10 single point with density of states (12 atoms, 48 k-points, 448-point k-mesh for the density of states): 76 s on 16 vCPUs (Intel Xeon)."]}}